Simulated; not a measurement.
{"formula": "Fe2V2O7", "space_group": "C2/m", "property": "electric field gradients and quadrupole couplings", "method": {"name": "r²SCAN+U (U = 2.5 eV on Fe and 1 eV on V)", "program": "dft", "known_error": "In our tests on 74 crystals, none a known magnet or with a U, 83 quadrupole couplings lay typically 10% from the measured ones, but small ones can be far off, and in four salts with nearly degenerate d orbitals Fe's Mössbauer splittings were mostly 1.6 to 3 times too large."}, "notes": ["The gradients are for atoms at rest. Vzz is the tensor's principal value of largest size. A coupling is the size of eQVzz/h, for the isotope's tabulated quadrupole moment Q (Stone, IAEA, INDC(NDS)-0833, 2021). A site's number counts its element's sites in the structure's order.", "The gradients are those of the magnetic state, whose order, uneven filling of the orbitals or slight distortion can give a site a gradient or an asymmetry that the structure's symmetry forbids. Where it makes a site's atoms differ, the largest is given. An NQR line leaves out the hyperfine field of that order, which would split it.", "The remaining notes are on the crystal's structure and ground state.", "In our tests on oxides, the gap in r²SCAN with a U missed measured ones by 0.5 eV on average, and was about as often too wide as too narrow.", "r²SCAN+U can choose the wrong magnetic order, or give one to a crystal that really has none."], "caution": "The crystal's structure or ground state is in some doubt; see the notes after the results.", "values": {"sites": {"Fe": {"Vzz_1e21_V_per_m2": 18.4, "asymmetry": 0.25}, "V": {"Vzz_1e21_V_per_m2": 6.93, "asymmetry": 0.26, "Vzz_axis": "towards a neighbouring O", "isotope": "51V", "quadrupole_coupling_size_MHz": 8.72, "highest_NQR_line_MHz": 1.86}, "O1": {"Vzz_1e21_V_per_m2": 4.01, "asymmetry": 0.03, "isotope": "17O", "quadrupole_coupling_size_MHz": 2.48, "highest_NQR_line_MHz": 0.744}, "O2": {"Vzz_1e21_V_per_m2": 2.53, "asymmetry": 0.1, "isotope": "17O", "quadrupole_coupling_size_MHz": 1.56, "highest_NQR_line_MHz": 0.468}, "O3": {"Vzz_1e21_V_per_m2": -3.38, "asymmetry": 0.56, "isotope": "17O", "quadrupole_coupling_size_MHz": 2.1, "highest_NQR_line_MHz": 0.596}}}, "structure": {"cell": {"a": 6.413, "b": 8.747, "c": 4.919, "beta": 101.21}, "sites": [["Fe", "4g", 0, 0.3106, 0], ["V", "4i", 0.2467, 0, 0.398], ["O", "2c", 0, 0, 0.5], ["O", "4i", 0.4161, 0, 0.7201], ["O", "8j", 0.2367, 0.1638, 0.2061]], "relaxed_in": "r²SCAN+U (U = 2.5 eV on Fe and 1 eV on V)", "starting_structure": "a calculated one from the Open Quantum Materials Database"}, "ground_state": {"method": "r²SCAN+U", "program": "dft", "energy_above_hull_meV_per_atom": 33, "magnetic_order": "antiferromagnetic"}, "notes_on_the_results": {"notes": ["By Löwdin's projections, V's d orbitals hold 3.20 electrons, and dxy + dx²−y² − (dxz + dyz)/2 − dz² is +0.20, with z along the axis of Vzz. These counts move charge from anions to cations, so they compare only between sites with like neighbours, and to about 0.03 electron. A positive imbalance makes Vzz more positive, but uneven p orbitals, which aren't counted, often outweigh it.", "The remaining notes are on the crystal's structure and ground state.", "The crystal's relaxation began in space group P1 with 11 atoms in the primitive cell, and ended within 0.03 Å of the higher symmetry of space group C2/m.", "The electrons with a U may settle in several states, and this is the lowest that a search found in this cell."]}, "run_times": {"this_property": ["r²SCAN+U single point with electric field gradients (22 atoms, 144 k-points, spin-polarised): 50 s on 16 vCPUs (AMD EPYC).", "r²SCAN+U single point (22 atoms, 144 k-points, spin-polarised): 69 s on 16 vCPUs (Intel Xeon).", "Together these used 32 vCPU-minutes."]}}